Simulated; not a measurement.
{"formula": "ScW2Mn9", "space_group": "C2", "property": "magnetic moments under pressure", "method": {"name": "r²SCAN, from cells of slightly less and more volume with the shape and atoms relaxed, at 0 K", "program": "dft", "known_error": "In our tests of r²SCAN on three strongly magnetic metals, the net moment's fall with pressure was within 12% of the measured one in two of them, but three times too small in YFe₂, and in 29 crystals whose d ln m/d ln V was 1 or more, another meta-GGA found no magnetic order in half, and typically differed by a factor of two in the rest."}, "notes": ["r²SCAN can give V, Cr or Mn moments that are too large, or that the real metal lacks, and may then make it far too soft. In one test, on ten metals in which a third or more of the atoms were of those elements and had at least 1 μB, three bulk moduli were 24 to 43% below the measured ones, and the rest within 18%.", "The values leave out spin–orbit coupling.", "The remaining notes are on the crystal's structure and ground state.", "A non-collinear magnetic order, of which none was calculated, may be lower.", "r²SCAN can give a metal moments that are too large, or that the real one lacks, and can choose the wrong order.", "r²SCAN's large moments on Mn made several metals' volumes over 5% too large in our tests."], "values": {"log_moment_slope_with_log_volume": 1.48, "hydrostatic_bulk_modulus_GPa": 90.4}, "structure": {"cell": {"a": 8.603, "b": 4.955, "c": 8.607, "beta": 109.34}, "sites": [["Sc", "2a", 0, 0, 0], ["W", "4c", 0.1482, 0.977, 0.4417], ["Mn", "2b", 0, 0.4928, 0.5], ["Mn", "4c", 0.0858, 0.4588, 0.2567], ["Mn", "4c", 0.1635, 0.2161, 0.7394], ["Mn", "4c", 0.1657, 0.5165, 0.9968], ["Mn", "4c", 0.1684, 0.73, 0.7359]], "relaxed_in": "r²SCAN", "starting_structure": "a calculated one from the Alexandria database"}, "ground_state": {"method": "r²SCAN", "program": "dft", "energy_above_hull_meV_per_atom": 161, "magnetic_order": "antiferromagnetic"}, "notes_on_the_results": {"notes": ["With 2% less and more volume (steps of 0.02 in ln V), and the shape and atoms relaxed, in the same magnetic order, the pressure changes by +1.87 and −1.75 GPa, which is a bulk modulus of 90.4 GPa. Each 1% of volume changes a by 0.30%, b by 0.33% and c by 0.36%, and the angles too.", "The integral of the spin density's size, which is 2.57 μB per atom, changes by −3.06% when squeezed and by +2.84% when stretched, so d ln m/d ln V is 1.48.", "The remaining notes are on the crystal's structure and ground state.", "The crystal's relaxation began in space group R-3m with 12 atoms in the primitive cell, and didn't keep that symmetry."]}, "run_times": {"this_property": ["r²SCAN relaxation in a fixed cell, 7 runs (24 atoms, 250 k-points, spin-polarised): from 2.5 min (5 steps) to 12 min (7 steps) on 16 vCPUs, summing to 48 min."]}}